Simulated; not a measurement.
{"formula": "ScAlPo3", "space_group": "Ama2", "property": "one free layer's structure and bands, and the energy to peel it off the crystal", "method": {"name": "r²SCAN+rVV10, with HSE06 for the gap that is marked so", "program": "dft", "known_error": "In our tests its exfoliation energies lay within the wide scatter of measurements for three crystals and 35% under the one measurement for a fourth, the gaps of 11 monolayers were on average a fifth narrower than tunnelling spectra give on a substrate (which itself narrows them), and the ionisation energies of three dichalcogenides were within 0.15 eV of the usual values on a substrate, so that with the narrow gaps their affinities came out 0.4 to 0.6 eV too large, while wide-gap BN's ionisation energy was 1.5 eV too small. Those tests were all without HSE06."}, "notes": ["The layer's other figures leave out spin–orbit coupling.", "The layer was relaxed with about 14 Å of vacuum between its images, keeping its symmetry, and wasn't tested for distortions or unstable vibrations. Its cell is converged to about 0.3% by its stress, with any steps made between relaxations in fixed cells.", "The space group and the ground state are the bulk crystal's, as are the sizes of the errors in the later notes, though their warnings about the method hold for the layer too.", "The remaining notes are on the crystal's structure and ground state.", "Nearly all the compounds of Po from which the hull is built are copies of like elements' compounds, so a missing competing phase is likelier than usual.", "Without spin–orbit coupling, the gap in r²SCAN+rVV10 of a compound of Pb, Bi or Po can be far wider than the real one, as it is in PbTe and Bi₂Te₃.", "With spin–orbit coupling a gap in r²SCAN+rVV10 is usually too narrow, so it needn't be nearer the real one than the gap without."], "caution": "Some of these results are doubtful; see the notes after them.", "structure": {"free_layer": {"layer_group_in_its_standard_setting": "pm2_1n", "cell": {"a": 4.243, "b": 7.069, "gamma": 90.0}, "columns": ["element", "x", "y", "height_Å"], "atoms": [["Sc", 0.5, 0.5453, -1.915], ["Sc", 0.0, 0.0453, 1.915], ["Al", 0.0, 0.9552, -2.903], ["Al", 0.5, 0.4552, 2.903], ["Po", 0.5, 0.8063, -4.297], ["Po", 0.0, 0.3299, -3.325], ["Po", 0.0, 0.7765, -0.478], ["Po", 0.5, 0.2765, 0.478], ["Po", 0.5, 0.8299, 3.325], ["Po", 0.0, 0.3063, 4.297]], "relaxed_in": "r²SCAN+rVV10"}, "bulk_crystal": {"cell": {"a": 4.261, "b": 23.741, "c": 7.05}, "sites": [["Sc", "4b", 0.25, 0.1693, 0], ["Al", "4b", 0.25, 0.3709, 0.0851], ["Po", "4b", 0.25, 0.0706, 0.734], ["Po", "4b", 0.25, 0.2695, 0.2694], ["Po", "4b", 0.25, 0.392, 0.7111]], "relaxed_in": "r²SCAN+rVV10", "starting_structure": "a guess, made by putting other elements into another crystal's structure, with its cell estimated from like compounds, by learned potentials and a fit to DFT's volumes"}}, "values": {"exfoliation_energy_meV_per_Å2": 11.2, "exfoliation_energy_meV_per_atom": 34, "exfoliation_energy_from_a_better_stacking_meV_per_Å2": 17.1, "layer_band_gap_eV": 0.65, "layer_gap_is_direct": null, "layer_least_direct_gap_eV": 0.66, "layer_least_direct_gap_at": "Γ", "layer_band_gap_hse06_eV": 1.0, "layer_band_gap_with_spin_orbit_eV": 0.0, "layer_ionisation_energy_eV": 4.7, "layer_electron_affinity_eV": 4.05, "layer_magnetic_order": "none", "layer_thickness_between_outermost_nuclei_Å": 8.59, "layer_strain_when_freed_percent": {"least": -0.4, "greatest": 0.3}, "layer_spacing_in_the_crystal_Å": 11.87, "shortest_contact_between_layers_Å": 3.97}, "ground_state": {"method": "r²SCAN+rVV10", "program": "dft", "energy_above_hull_meV_per_atom": 26, "magnetic_order": "none"}, "notes_on_the_results": {"notes": ["By an estimate from runs of rigid layers, the crystal would gain 5.8 meV/Å² by sliding its layers to another stacking.", "The layer's gap comes out indirect, with its valence top at Γ and its conduction bottom at S, but by under 0.1 eV, too little for the method to settle.", "In HSE06, by the DFT code, at the same positions and without spin–orbit coupling, the layer's gap is 1.00 eV, direct or nearly so. The crystal's gap in HSE06 is 0.88 eV.", "In the DFT code's r²SCAN+rVV10, the layer's gap is none, or under 0.05 eV, with spin–orbit coupling and 0.65 eV without. The coupling may have inverted the bands, which wasn't tested.", "The shortest contact between the crystal's layers is Po–Po, which may be partly a chemical bond, unlike those in the van der Waals crystals of our tests.", "The remaining notes are on the crystal's structure and ground state.", "Spin–orbit coupling takes the ground state's density of states at the Fermi level from 0.00 to 0.07 per eV per atom."]}, "run_times": {"this_property": ["r²SCAN+rVV10 single point, 6 runs (10 atoms): from 28 s (18 k-points) to 2.5 min (160 k-points) on 4 vCPUs, summing to 9.5 min.", "r²SCAN+rVV10 single point, 24 runs (10 atoms, 160 k-points): 18 to 84 s each on 16 vCPUs, summing to 16 min.", "r²SCAN+rVV10 relaxation in a fixed cell, 4 runs (10 atoms, 40 k-points, cell with vacuum): from 33 s (3 steps) to 77 s (4 steps) on 16 vCPUs, summing to 3.5 min.", "r²SCAN+rVV10 single point with band energies, 6 runs (10 atoms, cell with vacuum): from 17 s (40 k-points, bands at 14 k-points) to 3.3 min (36 k-points, bands at 66 k-points) on 16 vCPUs, summing to 8.8 min.", "r²SCAN+rVV10 single point with band energies, 6 runs (10 atoms, cell with vacuum): from 41 s (36 k-points, bands at 7 k-points) to 88 s (40 k-points, bands at 12 k-points) on 4 vCPUs, summing to 6.5 min.", "HSE06 single point with band energies (10 atoms, 18 k-points, bands at 2 k-points): 25 s on 32 vCPUs (AMD EPYC).", "HSE06 single point with band energies (10 atoms, 56 k-points, bands at 4 k-points): 33 s on 16 vCPUs (AMD EPYC).", "r²SCAN+rVV10+SOC single point with band energies (10 atoms, 18 k-points, bands at 12 k-points): 88 s on 16 vCPUs (AMD EPYC).", "Together these used 9.4 vCPU-hours."]}}